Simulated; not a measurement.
{"formula": "PbAcCu2F8", "space_group": "I-4", "property": "Bader charges", "method": {"name": "r²SCAN+U (U = 3 eV on Cu), with Bader's analysis of the density", "program": "our DFT code", "known_error": "In our tests on over 100 crystals, our DFT code's and VASP's mean charges of an element differed by 0.01 e in the median, and by about 0.3 e at most, in perchlorates, where our DFT code's match a calculation with all the electrons."}, "notes": ["Sites are numbered by element in the order of the structure's list, and are given only where an element's atoms differ by 0.05 e or more.", "A Bader charge is not an oxidation state: in a salt it's usually smaller, and in an alloy it also counts how the atoms share the space.", "Our own script averages the atoms' charges, and gives any maximum of the density on a bond between two like atoms of a non-metal or metalloid to those atoms.", "Electrons between the atoms, as in an electride, count as an atom's unless the density has a maximum there.", "The values leave out spin–orbit coupling.", "The remaining notes are on the crystal's structure and ground state.", "r²SCAN+U can choose the wrong magnetic order, or give one to a crystal that really has none."], "caution": "The crystal's structure or ground state is in some doubt; see the notes after the results.", "values": {"mean_charges_e": {"Pb": 1.64, "Cu": 1.12, "Ac": 2.5, "F": -0.8}, "charges_of_unlike_sites_e": {"Cu1": 1.09, "Cu2": 1.15}, "mean_basin_volumes_Å3": {"Pb": 20.0, "Cu": 13.3, "Ac": 20.6, "F": 15.0}}, "structure": {"cell": {"a": 5.678, "c": 11.64}, "sites": [["Pb", "2a", 0, 0, 0], ["Cu", "2b", 0, 0, 0.5], ["Cu", "2c", 0, 0.5, 0.25], ["Ac", "2d", 0, 0.5, 0.75], ["F", "8g", 0.1485, 0.2805, 0.5745], ["F", "8g", 0.148, 0.7818, 0.181]], "relaxed_in": "r²SCAN+U (U = 3 eV on Cu)", "starting_structure": "a calculated one from the Alexandria database"}, "ground_state": {"method": "r²SCAN+U", "program": "our DFT code", "energy_above_hull_meV_per_atom": 121, "magnetic_order": "ferromagnetic", "kind_of_order_is_decided_in_this_method": false}, "notes_on_the_results": {"notes": ["The remaining notes are on the crystal's structure and ground state.", "The lowest calculated mixture of competing phases rests on the fitted energy of Cu, with which that metal's compounds are usually off by 0.1 eV for each of its atoms, and seldom by over 0.3. Alloys and other metal-rich compounds of Cu are left out in r²SCAN+U, and one of them might lower the mixture.", "The magnetic order is undecided, since the lowest states are too close to rank with confidence.", "The Cu ions lie on a symmetry axis and, by a rough count from the net moment, may have their d level partly filled. Uniform strains that split it led to no clearly lower state, but no run started from a Jahn–Teller distortion that alternates from ion to ion. So r²SCAN+U could have missed a gap that needs such a distortion, or an order of the orbitals or charges.", "The ground state's Fermi level lies less than 0.1 eV above a gap of about 1.7 eV, with 1 electron between them for every 12 atoms, and less than 0.1 eV below a gap of about 2.9 eV, with 1 hole between them for every 12 atoms.", "The crystal comes out as a metal with its U, which suits insulators: a U favours moments, and an order of charges or orbitals that would open a gap can be missed."]}, "run_times": {"this_property": ["Our DFT code, r²SCAN+U single point with Bader charges (12 atoms, 576 k-points, spin-polarised): 2.2 min on 16 vCPUs (Intel Xeon)."]}}